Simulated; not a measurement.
{"formula": "BaAg2SiSe2S2", "space_group": "Fmm2", "property": "refractive index and optical absorption", "method": {"name": "r²SCAN+rVV10 by independent particles, moved to HSE06's gap, without excitons, local fields, phonons or spin–orbit coupling", "program": "dft", "known_error": "In our tests on 54 crystals with direct gaps over 1.2 eV, it missed the refractive index measured below the gap by 3% on average, while Abbe numbers were about a quarter too high, and absorption near the edge was often only half the measured."}, "notes": ["The onsets share the error of HSE06's gap. In our tests on 80 compounds of Cu or Ag, HSE06 missed the measured gap by 0.35 eV on average, and was usually too narrow.", "Coordinates of k are in the reciprocal axes of the conventional cell.", "The remaining notes are on the crystal's structure and ground state.", "r²SCAN+rVV10 puts Cu's and Ag's filled d levels too high, so such a compound's gap is typically 0.6 to 1.1 eV too narrow, and can close."], "values": {"refractive_index_at_long_wavelengths": 2.46, "electronic_permittivity": 6.06, "refractive_index_at_589_nm": 2.62, "refractive_index_at_589_nm_by_polarisation": {"along a": 2.68, "along b": 2.7, "along c": 2.49}, "birefringence_at_long_wavelengths": 0.179, "birefringence_at_589_nm": 0.215, "abbe_number": null, "onset_of_direct_absorption_at_1_per_μm_eV": 2.85, "onset_above_band_gap_eV": 1.25, "onset_of_direct_absorption_at_10_per_μm_eV": 3.34, "direct_absorption_at_589_nm_per_μm": 0, "efficiency_of_an_ideal_solar_cell_0.5_μm_thick_by_direct_absorption_percent": 3.7}, "structure": {"cell": {"a": 9.644, "b": 9.908, "c": 8.085}, "sites": [["Ag", "8b", 0.25, 0.25, 0], ["Ba", "4a", 0, 0, 0.2348], ["Si", "4a", 0, 0, 0.7247], ["Se", "8c", 0, 0.1892, 0.8845], ["S", "8d", 0.184, 0, 0.5807]], "relaxed_in": "r²SCAN+rVV10", "starting_structure": "a calculated one from the Open Quantum Materials Database"}, "ground_state": {"method": "r²SCAN+rVV10", "program": "dft", "energy_above_hull_meV_per_atom": 15, "magnetic_order": "none"}, "notes_on_the_results": {"notes": ["Every transition is moved up by 0.58 eV, which makes the least direct gap 2.19 eV, as in HSE06. The band gap in HSE06 is 1.60 eV, and without phonons nothing is absorbed between the two.", "The transition across r²SCAN+rVV10's least direct gap, at the zone-boundary point k = (0, 0, 1), is forbidden or nearly so: its Kane energy 2|p|²/m is under 0.01 eV. The first transition at that point whose mean Kane energy is 1 eV or more lies 1.60 eV higher.", "Direct absorption that is under 1 per μm, but can still matter in a thick piece, begins at the least direct gap of 2.19 eV.", "Some polarisation reaches 1 per μm at 2.75 eV, and at 2.99 eV all of them do, a spread of 0.24 eV. By axis, it is first reached at 2.99 eV along a, 2.97 eV along b and 2.75 eV along c.", "Up to 9 eV, the mean ε₂, smoothed by 0.1 eV, has a peak of 8.5 at 6.3 eV.", "The mean index rises by 0.1520 from 656 to 486 nm, for an Abbe number of 10.7, which doesn't count, since the crystal absorbs at or near those wavelengths.", "Sunlight (AM1.5G) offers 25.5 mA/cm² above the band gap of 1.60 eV, of which a film 500 nm thick on a mirror, with no reflection at its front, absorbs 3.2 by direct transitions. With only the radiative loss of a perfect absorber with that gap, a film's efficiency would be 3.7%. With so indirect a gap a real film also absorbs with a phonon's help, as silicon does, and could be far more efficient."]}, "run_times": {"this_property": ["HSE06 single point with band energies (8 atoms, 105 k-points, bands at 2 k-points): 18 s on 16 vCPUs (AMD EPYC).", "r²SCAN+rVV10 single point with independent-particle optics (8 atoms, 105 k-points, 89 bands, k·p interpolation between the k-points): 36 s on 4 vCPUs (AMD EPYC).", "r²SCAN+rVV10 single point with independent-particle optics (8 atoms, 105 k-points, 1 k-point for the optics, 20 empty bands): 21 s on 4 vCPUs (AMD EPYC).", "Together these used 8.6 vCPU-minutes."]}}